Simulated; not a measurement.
{"formula": "In6IrO12", "space_group": "R-3", "property": "vacancy", "of": {"defect": "Ir vacancy", "charge": 0}, "method": {"name": "r²SCAN supercell, relaxed in a fixed cell", "program": "dft", "known_error": "In 25 pure metals the vacancy's energy was 0.3 eV from the measured one on average and up to 1.1 eV off, and five vacancies other than O's in compounds with a gap were 0.2 to 1.1 eV too low; no alloy or metallic compound was checked, and of magnetic compounds only two oxides, whose O vacancies were 0.3 and 0.9 eV too high."}, "notes": ["It is in an antiferromagnetic supercell of 114 atoms that repeats every 11.3 Å.", "In the compound the chemical potential of Ir is at most its element's, and wherever it is lower, the vacancy costs less by as much.", "Only the neutral defect was calculated, though in a crystal with a gap a charged one may cost less.", "The values leave out spin–orbit coupling.", "The remaining notes are on the crystal's structure and ground state.", "With spin–orbit coupling a gap in r²SCAN is usually too narrow, so it needn't be nearer the real one than the gap without.", "The magnetic orders were compared without spin–orbit coupling, which is strong on Ir, and can change which is lowest.", "r²SCAN can choose the wrong magnetic order, or give one to a crystal that really has none."], "caution": "The crystal's structure or ground state is in some doubt; see the notes after the results.", "values": {"formation_energy_with_its_atom_put_in_its_element_eV": 7.72, "the_same_with_no_atom_moved_eV": 11.93, "element_as": "fcc Ir (space group Fm-3m)", "change_of_net_moment_muB": 5.0}, "structure": {"cell": {"a": 9.476, "c": 8.977}, "sites": [["In", "18f", 0.0367, 0.2514, 0.6458], ["Ir", "3a", 0, 0, 0], ["O", "18f", 0.0224, 0.2201, 0.3956], ["O", "18f", 0.0252, 0.1834, 0.8849]], "relaxed_in": "r²SCAN", "starting_structure": "a calculated one from the Alexandria database"}, "ground_state": {"method": "r²SCAN", "program": "dft", "energy_above_hull_meV_per_atom": 22, "magnetic_order": "antiferromagnetic"}, "notes_on_the_results": {"notes": ["Relaxing moves the nearest atoms: 6 O by between 0.55 Å inwards and 0.46 Å outwards. That counts only the distance from the site, and the whole move is up to 1.23 Å. The distances that shorten by 0.4 Å or more, to under 3.6 Å, are 2 O–O from 2.63 to 1.26 Å, 2 In–O from 2.70 to 2.17 Å, 2 In–O from 3.89 to 3.23 Å, 2 In–O from 4.66 to 3.51 Å, 2 In–O from 3.99 to 3.57 Å, 2 O–O from 3.86 to 2.81 Å and 4 more, which may include new bonds.", "The crystal's gap in r²SCAN is 0.85 eV, and the vacancy leaves 2.0 electrons in it, about 0.4 eV above the valence band. Further filled levels lie up to about 0.2 eV above the valence band.", "A learned potential (PET-OMat) gave DFT its first guess. It also pushed the atoms around this vacancy to look for other minima, and the lowest that it reached in that way led DFT to a higher form. Six further starting structures for DFT had a new bond or two between the vacancy's anions, or one anion moved into the empty site. One of the first kind gave the lowest form. Also relaxed: the same site from a pushed guess, 0.32 eV higher (its largest move is O's 1.64 Å and its shortest new contact is O–O at 1.35 Å); the same site from a starting structure with an anion in the empty site, 0.50 eV higher (its largest move is O's 1.54 Å and its shortest new contact is O–O at 1.33 Å); the same site from a starting structure with bonded anions, 0.66 eV higher (its largest move is O's 1.54 Å, its shortest new contact is O–O at 1.29 Å and its highest filled level lies about 0.5 eV above the valence band); the same site from a starting structure with bonded anions, 0.89 eV higher; the same site from a starting structure with bonded anions, 1.05 eV higher; the same site from a starting structure with bonded anions, 1.51 eV higher; the same site from the undistorted crystal, 2.77 eV higher.", "The remaining notes are on the crystal's structure and ground state.", "The ground state's band edges weren't searched for again with spin–orbit coupling, so its gap with that may be too wide.", "Without a U, the gap in r²SCAN of a compound with moments on an open d shell can be several times too narrow."]}, "run_times": {"this_property": ["The learned potential PET-OMat, relaxations of a supercell with a vacancy (113 atoms, 1 defect position): 1.7 min on 16 vCPUs (AMD EPYC).", "r²SCAN relaxation in a fixed cell, 9 runs (8 k-points, spin-polarised): from 2.3 min (113 atoms, 11 steps) to 19 min (113 atoms, 21 steps) on 16 vCPUs, summing to 69 min.", "r²SCAN single point, 8 runs (spin-polarised): from 22 s (38 atoms, 24 k-points) to 8.5 min (113 atoms, 36 k-points) on 16 vCPUs, summing to 21 min.", "Together these used 24 vCPU-hours.", "Its runs, timed or not, include those on the perfect crystal, but not any shared ones behind its element's energy."]}}